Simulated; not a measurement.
{"material": "I4/mcm TiSb₂(110) on Fm-3m VN(100)", "family": "joints between two conductors", "design": {"substrate": "VN", "film": "TiSb2", "fit": 1}, "method": "One abrupt interface between two stoichiometric slabs in vacuum, at 0 K, with the film strained to the substrate. Indices are on the axes of each space group's standard setting. Each crystal was relaxed beforehand in r²SCAN+rVV10 in VASP. The learned potential PET-MAD ranked its faces and endings, and with D3 chose the arrangement, and but for magnetic metals and some other magnets set the film's thinning and inner displacements and each slab's far face, which DFT holds as they are. r²SCAN+rVV10 in our DFT code (PAW, 480 eV, dipole correction) relaxed up to 6 Å on each side of the interface, and the same atoms of each slab alone, for up to three pairs of endings. The values are those of the pair with the highest work of separation less the cost of its two cuts, which is the potential's less what the bare slabs gain in DFT.", "check_against_measurements": {"summary": "The works were compared with published values for 30 pairs. The 6 pairs of solid elements, whose values rest on estimated surface energies, were 0.27 J/m² off (root mean square), but the 24 of a metal on a carbide, nitride or boride, mostly measured as liquid drops and then raised by 28% (the median by which the solid metals' calculated surface energies exceed their liquids' measured surface tensions), were 1.3 J/m² too high on average, and their differences hardly beat predicting none (1.15 against 1.26 J/m²). The work functions of 41 faces, nearly all of elements, were 0.31 eV off, and 0.11 eV too low on average. Works between other compounds, and the distance, are unchecked. About a fifth of the library was added after this comparison: most of its magnets, ordered alloys and semimetals, every crystal of over 24 atoms, and those with Pr, Nd or a noble gas.", "properties": {"work of separation": {"bar": "missed, with an error in a change of 1.18 J/m², against a bar of 0.45 and 1.44 for predicting no change", "least_change_taken_as_resolved": "1.45 J/m²"}, "contact potential": {"bar": "missed, with an error in a change of 0.41 eV, against a bar of 0.30 and 0.82 for predicting no change", "least_change_taken_as_resolved": "0.45 eV"}}}, "warnings": ["VN is taken to have no magnetic order, and so has no spin here, whether or not r²SCAN would give it a moment.", "Nothing tests how far the two crystals would react in time, or whether this interface could be grown. Other faces, endings or oxygen contents can give very different values."], "substrate": {"formula": "VN", "space_group": "Fm-3m", "lattice_lengths_A": [4.099, 4.099, 4.099], "face": "(100)", "cells_in_the_ending": 1, "outer_planes_before_relaxing": "VN, VN at 2.0 Å", "on_the_relaxed_bare_face": "each element's outermost atom lies at a depth of 0.0 Å for N and 0.3 Å for V", "bare_work_function_eV": 3.79}, "film": {"formula": "TiSb2", "space_group": "I4/mcm", "lattice_lengths_A": [6.677, 6.677, 5.785], "face": "(110)", "cells_in_the_ending": 1, "outer_planes_before_relaxing": "Sb, Ti₂ at 0.9 Å, Sb at 1.9 Å", "on_the_relaxed_bare_face": "each element's outermost atom lies at a depth of 0.0 Å for Sb and 1.1 Å for Ti", "note": "The lattice lengths are the unstrained crystal's, and the bare levels the strained film's.", "bare_work_function_eV": 4.65}, "fit": "3 cells of TiSb₂(110) on 10 of VN(100), with [001] along [011], in 84.0 Å² and 174 atoms; the film is strained by +2.3% and +0.2% in the plane and −0.5% along its normal", "values": {"work_of_separation_J_per_m2": 1.5, "shortest_distance_across_A": 2.03, "contact_potential_eV": 0.86}, "standard_errors": {}, "definitions": {"work_of_separation_J_per_m2": "The energy to part the interface into two relaxed slabs, with the film still strained.", "shortest_distance_across_A": "The shortest distance between an atom of the substrate and one of the film.", "contact_potential_eV": "The film's work function less the substrate's, on the bare faces that join."}, "search": ["the learned potential PET-MAD, with D3's dispersion, relaxed 32 placings of 2 pairs of endings, and has a work of separation of 1.65 J/m² for this one", "VN ends, before relaxing and in one cell of its face, in VN, VN at 2.0 Å", "TiSb₂ ends, before relaxing and in one cell of its face, in Sb, Ti₂ at 0.9 Å, Sb at 1.9 Å"], "other_endings": ["in the same DFT with TiSb₂ ending in Sb₂, Sb at 1.4 Å, Ti₂ at 2.4 Å, which ranks 0.40 J/m² behind: contact potential +1.21 eV and work of separation 1.16 J/m², with a bare work function of 5.00 eV for TiSb₂ and Sb–V nearest across (its joined cell's furthest atom, of Sb, moved 0.33 Å)"], "bonding": "shortest distance across 2.03 Å (Ti–N, the film's atom first); contacts within 1.17 times their covalent radii and 0.7 Å of both atoms' shortest: Ti–N 7.1 per nm² at 2.03–2.17 Å, Ti–V 2.4 per nm² at 2.58 Å, Sb–V 7.1 per nm² at 2.64–3.36 Å", "structure": {"cell_A": [[-5.797, 0.0, 0.0], [-2.899, -14.494, 0.0], [0.0, 0.0, 38.4]], "symbols": "V N V N V N V N V N V N V N V N V N V N V N V N V N V N V N V N V N V N V N V N V N V N V N V N V N V N V N V N V N V N V N V N V N V N V N V N V N V N V N V N V N V N V N V N V N V N V N V N V N V N V N V N V N V N V N V N V N V N V N V N Sb Sb Sb Ti Ti Sb Sb Sb Sb Ti Ti Sb Sb Sb Sb Ti Ti Sb Sb Sb Sb Ti Ti Sb Sb Sb Sb Ti Ti Sb Sb Sb Sb Ti Ti Sb Sb Sb Sb Ti Ti Sb Sb Sb Sb Ti Ti Sb Sb Sb Sb Ti Ti Sb", "substrate_atoms": 120, "positions_from_the_learned_potential_A": [[-4.35, -10.14, 7.15], [-5.79, -8.69, 6.9], [-5.8, -11.6, 8.95], [-4.34, -10.15, 9.06], [-4.35, -10.15, 11.09], [-5.8, -11.6, 11.09], [-5.75, -11.76, 13.1], [-4.36, -10.12, 13.13], [-4.35, -10.13, 15.28], [-5.79, -11.54, 15.11], [-5.71, -11.55, 17.09], [-4.33, -10.1, 17.41], [-4.35, -7.25, 7.15], [-5.79, -5.79, 6.9], [-5.8, -8.7, 8.95], [-4.34, -7.25, 9.06], [-4.35, -7.25, 11.09], [-5.8, -8.7, 11.09], [-5.93, -8.68, 13.05], [-4.29, -7.27, 13.07], [-4.3, -7.06, 15.06], [-5.74, -8.67, 15.09], [-5.82, -8.75, 17.08], [-4.28, -7.34, 16.98], [-4.35, -4.35, 7.15], [-5.79, -2.9, 6.9], [-5.8, -5.8, 8.95], [-4.34, -4.35, 9.06], [-4.35, -4.35, 11.09], [-5.8, -5.8, 11.09], [-5.59, -5.73, 13.05], [-4.36, -4.22, 13.23], [-4.35, -4.37, 15.4], [-5.8, -5.81, 15.12], [-5.71, -5.9, 17.13], [-4.38, -4.48, 17.47], [-4.35, -1.45, 7.15], [-8.69, -14.49, 6.9], [-5.8, -2.9, 8.95], [-4.34, -1.45, 9.06], [-4.35, -1.45, 11.09], [-5.8, -2.9, 11.09], [-5.79, -2.74, 13.03], [-4.28, -1.44, 13.23], [-4.37, -1.39, 15.46], [-5.75, -2.88, 15.39], [-5.75, -2.51, 17.39], [-4.31, -1.25, 17.56], [-7.25, -10.14, 7.15], [-2.89, -8.69, 6.9], [-2.9, -11.6, 8.95], [-7.24, -10.15, 9.06], [-7.25, -10.15, 11.09], [-2.9, -11.6, 11.09], [-2.89, -11.44, 13.03], [-7.18, -10.2, 13.18], [-7.22, -10.09, 15.32], [-2.88, -11.58, 15.1], [-2.9, -11.43, 17.06], [-7.2, -10.14, 17.42], [-7.25, -7.25, 7.15], [-2.89, -5.79, 6.9], [-2.9, -8.7, 8.95], [-7.24, -7.25, 9.06], [-1.45, -7.25, 11.09], [-2.9, -8.7, 11.09], [-2.76, -8.72, 13.04], [-1.43, -7.13, 13.06], [-7.25, -7.42, 15.01], [-2.92, -8.71, 15.09], [-2.83, -8.75, 17.08], [-1.46, -7.31, 16.98], [-1.45, -4.35, 7.15], [-2.89, -2.9, 6.9], [-2.9, -5.8, 8.95], [-1.45, -4.35, 9.06], [-1.45, -4.35, 11.09], [-2.9, -5.8, 11.09], [-2.93, -5.62, 13.04], [-1.37, -4.3, 13.19], [-1.37, -4.34, 15.36], [-2.83, -5.76, 15.1], [-2.91, -5.93, 17.07], [-1.36, -4.53, 17.45], [-1.45, -1.45, 7.15], [-5.79, -14.49, 6.9], [-2.9, -2.9, 8.95], [-1.45, -1.45, 9.06], [-1.45, -1.45, 11.09], [-2.9, -2.9, 11.09], [-2.82, -2.92, 13.08], [-1.47, -1.44, 13.23], [-1.35, -1.43, 15.5], [-2.86, -2.88, 15.31], [-2.86, -3.38, 17.19], [-1.4, -1.21, 17.55], [-4.35, -13.04, 7.15], [-5.79, -11.59, 6.9], [-2.9, -0.0, 8.95], [-4.34, -13.05, 9.06], [-4.35, -13.04, 11.09], [-2.9, 0.0, 11.09], [-5.77, -14.38, 13.18], [-4.22, -13.06, 13.07], [-4.44, -13.02, 15.06], [-2.85, -0.06, 15.2], [-5.85, -14.38, 17.18], [-4.34, -12.94, 17.02], [-7.25, -13.04, 7.15], [-2.89, -11.59, 6.9], [-5.8, -0.0, 8.95], [-7.24, -13.05, 9.06], [-7.25, -13.04, 11.09], [0.0, 0.0, 11.09], [-5.77, -0.17, 13.03], [-7.3, -13.05, 13.07], [-7.1, -13.07, 15.05], [-8.67, -14.46, 15.15], [-8.62, -14.32, 17.14], [-7.19, -12.91, 17.01], [-2.84, -1.25, 31.5], [-2.87, -4.31, 31.5], [-5.73, -12.44, 30.21], [-4.3, -0.36, 29.16], [-1.4, -0.37, 29.14], [-2.85, -2.78, 28.32], [-5.73, -10.98, 26.83], [-5.78, -13.9, 26.83], [-2.86, -2.78, 25.4], [-1.4, -0.36, 24.49], [-4.3, -0.36, 24.47], [-5.76, -12.43, 23.5], [-2.84, -1.23, 22.25], [-2.86, -4.31, 22.21], [-5.76, -12.5, 20.26], [-4.31, -0.5, 19.67], [-1.41, -0.51, 19.59], [-2.86, -2.75, 19.67], [-5.74, -6.08, 31.5], [-5.76, -9.14, 31.5], [-5.73, -2.78, 30.21], [-1.4, -5.19, 29.16], [-4.3, -5.2, 29.14], [-5.75, -7.61, 28.32], [-5.73, -1.32, 26.83], [-5.78, -4.24, 26.83], [-5.75, -7.61, 25.4], [-4.3, -5.19, 24.49], [-1.4, -5.19, 24.47], [-5.75, -2.78, 23.59], [-5.74, -6.11, 22.17], [-5.76, -9.14, 22.11], [-5.76, -2.79, 20.57], [-1.42, -5.04, 19.5], [-4.29, -5.04, 19.54], [-5.77, -7.49, 19.42], [-2.84, -10.91, 31.5], [-2.87, -13.97, 31.5], [-2.83, -7.61, 30.21], [-4.3, -10.02, 29.16], [-7.2, -10.03, 29.14], [-2.85, -12.44, 28.32], [-2.84, -6.15, 26.83], [-2.88, -9.07, 26.83], [-2.86, -12.44, 25.4], [-7.2, -10.02, 24.49], [-4.3, -10.02, 24.47], [-2.86, -7.6, 23.47], [-2.85, -10.92, 22.1], [-2.86, -13.95, 22.19], [-2.86, -7.56, 20.2], [-4.32, -10.05, 19.49], [-7.22, -10.06, 19.49], [-2.87, -12.6, 19.43]], "relaxed_positions_A": [[-4.35, -10.14, 7.15], [-5.79, -8.69, 6.9], [-5.8, -11.6, 8.95], [-4.34, -10.15, 9.06], [-4.35, -10.15, 11.09], [-5.8, -11.6, 11.09], [-5.76, -11.69, 13.04], [-4.37, -10.13, 13.16], [-4.36, -10.12, 15.33], [-5.8, -11.52, 15.17], [-5.78, -11.65, 17.13], [-4.44, -10.11, 17.55], [-4.35, -7.25, 7.15], [-5.79, -5.79, 6.9], [-5.8, -8.7, 8.95], [-4.34, -7.25, 9.06], [-4.35, -7.25, 11.09], [-5.8, -8.7, 11.09], [-6.0, -8.74, 13.06], [-4.33, -7.33, 13.07], [-4.27, -7.15, 15.07], [-5.8, -8.69, 15.12], [-5.79, -8.69, 17.1], [-4.31, -7.22, 17.05], [-4.35, -4.35, 7.15], [-5.79, -2.9, 6.9], [-5.8, -5.8, 8.95], [-4.34, -4.35, 9.06], [-4.35, -4.35, 11.09], [-5.8, -5.8, 11.09], [-5.59, -5.74, 13.06], [-4.35, -4.23, 13.19], [-4.35, -4.35, 15.36], [-5.8, -5.82, 15.12], [-5.81, -5.81, 17.11], [-4.36, -4.41, 17.49], [-4.35, -1.45, 7.15], [-8.69, -14.49, 6.9], [-5.8, -2.9, 8.95], [-4.34, -1.45, 9.06], [-4.35, -1.45, 11.09], [-5.8, -2.9, 11.09], [-5.81, -2.74, 13.04], [-4.26, -1.44, 13.14], [-4.45, -1.51, 15.2], [-5.81, -2.97, 15.17], [-5.81, -2.87, 17.15], [-4.33, -1.56, 17.23], [-7.25, -10.14, 7.15], [-2.89, -8.69, 6.9], [-2.9, -11.6, 8.95], [-7.24, -10.15, 9.06], [-7.25, -10.15, 11.09], [-2.9, -11.6, 11.09], [-3.08, -11.63, 13.06], [-7.27, -10.28, 13.18], [-7.28, -10.14, 15.33], [-2.92, -11.62, 15.17], [-2.98, -11.4, 17.13], [-7.25, -10.09, 17.46], [-7.25, -7.25, 7.15], [-2.89, -5.79, 6.9], [-2.9, -8.7, 8.95], [-7.24, -7.25, 9.06], [-1.45, -7.25, 11.09], [-2.9, -8.7, 11.09], [-2.73, -8.73, 13.06], [-1.45, -7.14, 13.08], [-7.32, -7.35, 15.08], [-2.94, -8.75, 15.12], [-3.01, -8.71, 17.1], [-1.5, -7.28, 17.05], [-1.45, -4.35, 7.15], [-2.89, -2.9, 6.9], [-2.9, -5.8, 8.95], [-1.45, -4.35, 9.06], [-1.45, -4.35, 11.09], [-2.9, -5.8, 11.09], [-3.03, -5.73, 13.06], [-1.41, -4.35, 13.17], [-1.43, -4.38, 15.35], [-2.87, -5.74, 15.13], [-2.81, -5.79, 17.11], [-1.37, -4.39, 17.56], [-1.45, -1.45, 7.15], [-5.79, -14.49, 6.9], [-2.9, -2.9, 8.95], [-1.45, -1.45, 9.06], [-1.45, -1.45, 11.09], [-2.9, -2.9, 11.09], [-2.8, -2.95, 13.06], [-1.53, -1.44, 13.18], [-1.37, -1.47, 15.34], [-2.89, -2.9, 15.19], [-2.84, -3.12, 17.14], [-1.42, -1.35, 17.35], [-4.35, -13.04, 7.15], [-5.79, -11.59, 6.9], [-2.9, -0.0, 8.95], [-4.34, -13.05, 9.06], [-4.35, -13.04, 11.09], [-2.9, 0.0, 11.09], [-5.78, -14.34, 13.1], [-4.31, -13.09, 13.18], [-4.45, -13.03, 15.34], [-2.89, -0.07, 15.16], [-6.03, -14.5, 17.1], [-4.38, -13.16, 17.35], [-7.25, -13.04, 7.15], [-2.89, -11.59, 6.9], [-5.8, -0.0, 8.95], [-7.24, -13.05, 9.06], [-7.25, -13.04, 11.09], [0.0, 0.0, 11.09], [-5.81, -0.2, 13.1], [-7.31, -13.06, 13.12], [-7.13, -13.0, 15.18], [-8.71, -14.45, 15.14], [-8.47, -14.49, 17.08], [-7.26, -12.94, 17.21], [-2.95, -0.91, 31.65], [-2.98, -3.97, 31.65], [-5.84, -12.1, 30.36], [-4.41, -0.02, 29.31], [-1.52, -0.03, 29.3], [-2.96, -2.44, 28.47], [-5.84, -10.65, 26.99], [-5.89, -13.56, 26.98], [-2.97, -2.44, 25.55], [-1.52, -0.02, 24.64], [-4.41, -0.02, 24.63], [-5.9, -12.1, 23.7], [-2.96, -1.0, 22.46], [-2.98, -3.98, 22.32], [-5.78, -12.14, 20.46], [-4.37, -0.02, 20.19], [-1.45, -0.01, 19.05], [-2.92, -2.26, 19.64], [-5.85, -5.74, 31.65], [-5.87, -8.8, 31.65], [-5.84, -2.44, 30.36], [-1.51, -4.85, 29.31], [-4.41, -4.86, 29.3], [-5.86, -7.27, 28.47], [-5.84, -0.98, 26.99], [-5.89, -3.9, 26.98], [-5.86, -7.27, 25.55], [-4.41, -4.85, 24.64], [-1.52, -4.85, 24.63], [-5.83, -2.43, 23.7], [-5.86, -5.77, 22.29], [-5.86, -8.76, 22.29], [-5.84, -2.39, 20.47], [-1.45, -4.73, 19.6], [-4.29, -4.72, 19.51], [-5.81, -7.26, 19.43], [-2.95, -10.57, 31.65], [-2.98, -13.63, 31.65], [-2.94, -7.27, 30.36], [-4.41, -9.68, 29.31], [-7.31, -9.69, 29.3], [-2.96, -12.1, 28.47], [-2.95, -5.82, 26.99], [-2.99, -8.73, 26.98], [-2.97, -12.1, 25.55], [-7.31, -9.69, 24.64], [-4.41, -9.69, 24.63], [-2.96, -7.27, 23.65], [-2.95, -10.57, 22.33], [-2.97, -13.55, 22.44], [-2.92, -7.26, 20.24], [-4.37, -9.8, 19.58], [-7.32, -9.8, 19.47], [-2.87, -12.24, 19.62]], "largest_force_eV_per_A": 0.063}, "run_times": ["structure search with the learned potential PET-MAD and D3 (174 atoms): 417 s on 16 vCPUs (AMD EPYC).", "r²SCAN+rVV10 relaxation of a slab in our DFT code, 8 runs (54 to 174 atoms): 153 to 3,811 s each on 16 vCPUs (Intel Xeon).", "r²SCAN+rVV10 single point of a slab in our DFT code, 5 runs (54 to 174 atoms): 23 to 453 s each on 16 vCPUs (AMD EPYC, Intel Xeon)."]}